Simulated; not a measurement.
{"formula": "BaSrCa2Pt", "space_group": "P4/mmm", "property": "relaxed structure and formation energy", "method": {"name": "r²SCAN", "program": "our DFT code", "known_error": "On alloys and other crystals with few anions or none in our tests, it missed measured formation enthalpies by 0.05 eV per atom and volumes by 1.5% on average. Its competing phases and elements may have used any of our builds. Put on one zero, their energies agreed within 0.13 meV per atom in nine of ten, but about one magnetic run in fifty ended in another state."}, "notes": ["A learned potential took the relaxation's first steps, and DFT finished it. No distortion of lower symmetry was looked for, except any that an order of spins or orbitals brings, so the crystal may be unstable against one.", "The values with spin–orbit coupling rest on a further run, with no atom moved and the spins started along c. All the others leave it out. In our tests on six compounds, our DFT code and VASP differed by 0.01 eV per atom on average in the coupling's effect on the formation energy.", "The hull is built from a list of measured and predicted phases of these elements, in the same method. Most of those were relaxed by a learned potential and then loosely by DFT, which in a few left the potential's cell as it was.", "In our tests the cohesive energies of 22 transition metals missed by 0.4 eV per atom on average, and a compound carries its elements' errors in proportion.", "The states at the Fermi level are averaged over about 0.1 eV.", "The formation energy is relative to bcc Ba, fcc Sr (ferromagnetic in r²SCAN, unlike the real metal; the moments lower that metal by about 8 meV per Sr atom), fcc Ca and fcc Pt.", "Our list of phases has no other structure of this formula, so none was compared."], "caution": "Some of these results are doubtful; see the notes after them.", "structure": {"cell": {"a": 5.799, "c": 6.027}, "sites": [["Ba", "1a", 0, 0, 0], ["Sr", "1c", 0.5, 0.5, 0], ["Ca", "2e", 0, 0.5, 0.5], ["Pt", "1d", 0.5, 0.5, 0.5]], "relaxed_in": "r²SCAN", "before_relaxation": {"source": "a calculated one from the Alexandria database", "space_group": "P4/mmm", "cell": {"a": 5.8, "c": 6.038}, "sites": [["Ba", "1a", 0, 0, 0], ["Sr", "1c", 0.5, 0.5, 0], ["Ca", "2e", 0, 0.5, 0.5], ["Pt", "1d", 0.5, 0.5, 0.5]]}}, "values": {"formation_energy_eV_per_atom": -0.455, "energy_above_hull_meV_per_atom": 60, "cohesive_energy_eV_per_atom": 3.19, "band_gap_eV": 0.0, "states_at_fermi_level_per_eV_per_atom": 0.66, "unenhanced_sommerfeld_coefficient_mJ_per_K2_per_mol_of_atoms": 1.55, "density_g_per_cm3": 4.1, "volume_Å3_per_atom": 40.53, "magnetic_order": "ferromagnetic", "kind_of_order_is_decided_in_this_method": true, "net_moment_μB_per_formula_unit": 0.59, "formation_energy_with_spin_orbit_eV_per_atom": -0.431, "band_gap_with_spin_orbit_eV": 0.0, "dimensions_of_bonding": 3, "is_polar": false, "nearest_neighbours_Å": {"Ca–Pt": 2.9, "Sr–Pt": 3.01, "Ba–Sr": 4.1}, "neighbours": {"Ba": "4 Sr at 4.10 Å and 8 Ca at 4.18 Å [cuboctahedron]", "Sr": "2 Pt at 3.01 Å (180° apart) and 4 Ba at 4.10 Å", "Ca": "2 Pt at 2.90 Å (180° apart), 4 Ca at 4.10 Å, 4 Ba at 4.18 Å and 4 Sr at 4.18 Å", "Pt": "4 Ca at 2.90 Å and 2 Sr at 3.01 Å"}, "lowest_mixture_of_other_formulas": [{"formula": "Ca7Pt3", "space_group": "Pnma", "share_of_atoms": 0.571, "formation_energy_eV_per_atom": -0.769, "structure_is_by_analogy": true}, {"formula": "Ba13Sr2", "space_group": "P-1", "share_of_atoms": 0.23, "formation_energy_eV_per_atom": -0.022, "structure_is_from": "Alexandria"}, {"formula": "Sr6Pt", "space_group": "Pnma", "share_of_atoms": 0.198, "formation_energy_eV_per_atom": -0.349, "structure_is_from": "Alexandria"}, {"formula": "Ba3Pt", "space_group": "R-3", "share_of_atoms": 0.001, "formation_energy_eV_per_atom": -0.579, "structure_is_from": "our own calculations"}], "energy_above_that_mixture_meV_per_atom": 60}, "notes_on_the_results": {"notes": ["DFT often gives a metal weak moments that the real one lacks, so this one's may not be real.", "Its states at the Fermi level have no value with spin–orbit coupling, since the ground state and the further runs with it and without it don't all have the same net moment, which may or may not be the coupling's doing."]}, "run_times": {"relaxation_and_ground_state": ["The learned potential PET-MAD, first guess at the structure, which DFT may not use (5 atoms): 11 s on 4 vCPUs (Intel Xeon).", "Our DFT code, r²SCAN single point, 9 runs: from 7 s (5 atoms, 150 k-points, light settings) to 78 s (10 atoms, 96 k-points, spin-polarised, light settings) on 4 vCPUs (AMD EPYC), summing to 4.8 min.", "Our DFT code, r²SCAN relaxation, 3 runs (5 atoms): from 10 s (432 k-points, 5 steps) to 20 s (432 k-points, spin-polarised, 4 steps) on 16 vCPUs (AMD EPYC), summing to 43 s.", "Our DFT code, r²SCAN single point with band energies (5 atoms, 432 k-points, bands at 125 k-points, spin-polarised): 17 s on 16 vCPUs (AMD EPYC).", "Our DFT code, r²SCAN single point with density of states (5 atoms, 5×5×5 k-mesh, 10×10×10 k-mesh for the density of states, spin-polarised): 22 s on 4 vCPUs (AMD EPYC).", "Our DFT code, r²SCAN+SOC single point with density of states (5 atoms, 5×5×5 k-mesh, 10×10×10 k-mesh for the density of states): 24 s on 16 vCPUs (AMD EPYC).", "Together these used 44 vCPU-minutes."]}}